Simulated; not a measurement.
{"formula": "Y5Cu4Au", "space_group": "P4/mmm", "property": "optical response and colour of a metal", "method": {"name": "r²SCAN", "program": "dft", "known_error": "In our tests on 21 metals, its reflectance near 633 nm missed the measured one by 4 percentage points in the median, but by 19 to 28 in copper, TiN and AuAl₂, and in an earlier test by 38 in VN."}, "notes": ["The spectrum is that of independent particles, without local fields or spin–orbit coupling. The free electrons' damping isn't calculated, but taken as 0.1 eV. The transitions between bands are smeared by 0.1 eV, and their lifetimes, which would smooth peaks and dips, are left out.", "A reflectance is a flat surface's at normal incidence, and the colour is that of its mirror reflection in daylight. They and ε are means over polarisations. The film is free-standing and has that mean ε, and the sunlight is AM1.5G. The sphere is far smaller than the wavelength, and a value for a range is a mean over photon energy. The dip is the lowest clear local minimum from 390 to 750 nm, and its place is only rough.", "r²SCAN puts the filled d bands of Cu too high, so any transitions from them begin too low, in a true metal by some tenths of an eV.", "The lowest plasmon is taken as the first energy at which ε₁ rises through zero with an ε₂ under 2, or under 5 if that zero is sharp. The strongest peak of energy loss can lie far higher. Over 8 eV ε₁ often grazes zero, so the plasmon can be many eV wide, and another zero could have counted. Its energy hasn't been tested against measurement."], "structure": {"cell": {"a": 3.493, "c": 17.43}, "sites": [["Y", "1a", 0, 0, 0], ["Y", "2g", 0, 0, 0.1975], ["Y", "2g", 0, 0, 0.3947], ["Cu", "2h", 0.5, 0.5, 0.0982], ["Cu", "2h", 0.5, 0.5, 0.2953], ["Au", "1d", 0.5, 0.5, 0.5]], "relaxed_in": "r²SCAN", "starting_structure": "a calculated one from the Alexandria database"}, "values": {"unscreened_plasma_energy_of_free_electrons_eV": 4.92, "least_unscreened_plasma_energy_over_polarisations_eV": 4.4, "polarisation_of_plasmon_and_onset": "across c", "lowest_plasmon_eV": 11.99, "interband_onset_eV": null, "reflectance_percent": {"450 nm": 32, "550 nm": 37, "633 nm": 51, "650 nm": 56}, "permittivity_at_633_nm": {"ε1": -3.5, "ε2": 5.4}, "dip_in_reflectance": {"wavelength_nm": 410, "reflectance_percent": 29}, "interband_ε2": {"0.5 eV": 50, "0.75 eV": 49, "1 eV": 34, "1.25 eV": 14, "1.5 eV": 7.1, "2 eV": 5.2, "3 eV": 6.2, "5 eV": 8.4}, "plasmonic_quality_−ε1/ε2_at_633_nm": 0.64, "colour_CIELAB": {"L*": 68, "a*": 6, "b*": 8, "C*": 10}, "sunlight_absorbed_by_an_opaque_piece_percent": 38, "daylight_through_a_10_nm_film_percent": 53, "width_of_hyperbolic_range_eV": 0.0, "absorption_of_a_small_sphere_in_water_um2_per_um3": {"400 to 700 nm": 30, "700 to 1350 nm": 6.0}, "mean_interband_ε2_from_800_to_2500_nm": 30}, "ground_state": {"method": "r²SCAN", "program": "dft", "energy_above_hull_meV_per_atom": 27, "magnetic_order": "none"}, "notes_on_the_results": {"notes": ["The free electrons' plasma energy is 4.92 eV (5.2 across c and 4.4 along c). The plasmon is given for light polarised across c, where the crystal conducts best. That polarisation's ε₁ first rises through zero at 2.29 eV, but with an ε₂ of 7.0 that is too damped to count as a plasmon. The lowest zero that is sharp, or has little loss, is the plasmon at 11.99 eV.", "Up to 8 eV, the mean ε₂ of the transitions between bands has a local peak of 10 at 4.3 eV. For light polarised across c, the ε₂ of the transitions between bands is already over 1 at 0.3 eV, the lowest energy that is looked at, so no onset is given. A clear window, in which it stays under 1 just above the plasmon, is looked for only where the plasmon lies under 5 eV.", "Between 0.5 and 5 eV, a small sphere of it in water absorbs with its most prominent peak at 1.96 eV, where its cross-section for each volume is 39 μm² per μm³ and ε is −3.4 + 5.3i for the polarisation that absorbs most. By 5 eV that cross-section has risen further, to 64. The sphere's plasmon needs ε₁ near −3.5 and a small ε₂.", "From 2.29 eV to 2.53 eV, ε₁ is negative for one polarisation and positive for another, and that is the widest of several such stretches. But to count as hyperbolic it has to be larger in size than ε₂ in both, and no such range is 0.05 eV wide. Within that stretch it comes nearest at 2.43 eV, where ε is 0.32 + 7.1i across c and −0.33 + 7.1i along c."]}, "run_times": {"this_property": ["r²SCAN single point with independent-particle optics (10 atoms, 324 k-points, 162-point k-mesh for the optics, 164 bands, k·p interpolation between the k-points): 95 s on 4 vCPUs (AMD EPYC)."]}}